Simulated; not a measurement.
{"formula": "NaGdCoWO6", "space_group": "P2_1", "property": "effective masses", "method": {"name": "r²SCAN+U without spin–orbit coupling or phonons, as the bare bands' conductivity masses, averaged over each edge's carriers at 300 K", "program": "The DFT code and BoltzTraP2 26.3.1"}, "notes": ["A carrier's mass is the harmonic mean over directions.", "The distance to the next band is the least at one k-point, among the states within 0.1 eV of the edge.", "Spin–orbit coupling on its heavy atoms can change the masses markedly.", "The moments are held in their order, which a real crystal may have lost at 300 K. Another order, even of nearly the same energy, can halve or double a heavy mass.", "Values are capped at 50 mₑ. A heavier mass is only rough, and the interpolation's noise can make it far too light.", "These masses can depend strongly on the U, and with the same U two codes differed by a quarter in one of our tests. Real carriers in such a crystal may hop as small polarons, which are left out.", "The remaining notes are on the crystal's structure and ground state.", "In our tests on oxides, the gap in r²SCAN with a U missed measured ones by 0.5 eV on average, and was about as often too wide as too narrow.", "r²SCAN+U can choose the wrong magnetic order, or give one to a crystal that really has none."], "caution": "Some of these results are doubtful; see the notes after them.", "values": {"electron_mass_mₑ": 9.3, "electron_masses_by_direction_mₑ": {"along b": 4.3, "along a": 12, "normal to the ab plane": "over 50"}, "electron_density_of_states_mass_mₑ": 8.1, "effective_density_of_conduction_states_at_300_K_per_cm3": 5.8e+20, "distance_to_the_next_conduction_band_of_its_spin_eV": 0.05, "hole_mass_mₑ": 5.2, "hole_masses_by_direction_mₑ": {"at 14° from c": 2.9, "along b": 7.0, "at 14° from the normal to the bc plane": 12}, "hole_density_of_states_mass_mₑ": 4.7, "effective_density_of_valence_states_at_300_K_per_cm3": 2.6e+20, "distance_to_the_next_valence_band_of_its_spin_eV": 0.0}, "structure": {"cell": {"a": 5.388, "b": 5.543, "c": 7.811, "beta": 90.28}, "sites": [["Na", "2a", 0.2457, 0, 0.0008], ["Gd", "2a", 0.2637, 0.0968, 0.5004], ["Co", "2a", 0.2501, 0.5419, 0.7519], ["W", "2a", 0.2409, 0.5374, 0.2334], ["O", "2a", 0.0479, 0.2195, 0.7802], ["O", "2a", 0.074, 0.2422, 0.2137], ["O", "2a", 0.1504, 0.5061, 0.4938], ["O", "2a", 0.3313, 0.5689, 0.011], ["O", "2a", 0.4412, 0.8125, 0.312], ["O", "2a", 0.4698, 0.8403, 0.6905]], "relaxed_in": "r²SCAN+U (U = 2.3 eV on Co and 3 eV on W)", "starting_structure": "a calculated one from the Open Quantum Materials Database"}, "ground_state": {"method": "r²SCAN+U", "program": "dft", "energy_above_hull_meV_per_atom": 0, "magnetic_order": "antiferromagnetic"}, "notes_on_the_results": {"notes": ["Electrons: 4.31 mₑ along b, 11.7 along a and 210 normal to the ab plane, with a harmonic mean of 9.31. Their density-of-states mass, with all bands and valleys, is 8.14 mₑ. At the edge's own wavevector, the next band of its spin lies 0.13 eV higher. Among the states within 0.1 eV of the edge, that vertical distance falls to about 0.05 eV.", "The magnetic cell is twice as large as the crystal's primitive cell. That folds the bands, so the next band can be the same one, brought from another wavevector."], "on_the_method": {"known_error": "We have no test on magnets or on bands as narrow as its electrons' and holes', whose masses depend strongly on the functional and the U, and whose real carriers often hop as small polarons."}}, "run_times": {"this_property": ["r²SCAN+U single point with band energies, 8 runs (40 atoms, 96 k-points, spin-polarised): from 89 s (bands at 39 k-points) to 5.6 min (bands at 160 k-points) on 16 vCPUs (AMD EPYC), summing to 34 min.", "BoltzTraP2, band interpolation and Boltzmann transport (40 atoms, 26 bands, 469 irreducible k-points): 11 s on 4 vCPUs (Intel Xeon).", "Together these used 9.2 vCPU-hours."]}}